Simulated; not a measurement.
{"material": "Mg(0001) on Ti₂N(110) (anti-rutile structure)", "family": "metal films on conducting carbides and nitrides", "design": {"metal": "Mg(0001)", "substrate": "Ti2N(110)"}, "interface": "Mg(0001) on Ti₂N(110) (anti-rutile structure)", "metal_structure": "hcp", "model": "A clean film on a clean face, at 0 K. It is strained to a common cell with at least six of its atoms to a layer, and never to a smaller one or a multiple of that, even where the two lattices match, so it usually meets the face at many different sites. The work of adhesion is the work to part them, or twice the metal's surface energy if that is less. The contact angle follows from it by the Young–Dupré equation.", "method": "r²SCAN+rVV10 with PAW at 450 eV, in the DFT code. The learned potential PET-MAD searched for the face's reconstruction and the film's placing, and DFT relaxed the lowest that it found, with the ceramic's lower half held and the film's outer layers rigid. There is no dipole correction. Each material's crystal and surface energy, and an insulator's band edges, were calculated once beforehand, and aren't among this design's timed runs.", "check_against_measurements": {"summary": "The work of adhesion was compared with published wetting, mostly read at second hand (Samsonov 1980, Xiao 1996, Nicholas 1998, Frage 2002, and others). Nearly all is of liquid drops, whose works were divided by 0.78, the median ratio of the liquids' measured tensions to the calculated surface energies. Only six pairs on these crystals were scored, too few for a verdict. Changes between Ag, Cu, Co and Ni on TiN were 0.89 J/m² off, against 1.68 for predicting none. The one change of substrate was 2.7 J/m² off, against a single doubtful angle for Co on ZrN, so the least change is supported only for a change of metal. On TiN and TiC, Ag, Cu, Co and Sn came out 0.5 to 1.2 J/m² too high. Pairs that reacted in the laboratory or were disputed were left out, though some are allowed here, such as Co on TiC. The angle was not scored, and the height is unchecked. Those six are all on the rock salt structure. Two that were found later, Cu on Mo₂C and Ag on Ti₂SnC, were missed by 0.1 and 0.2 J/m². The second was calculated to wet fully, so its value is just twice silver's surface energy. The other structures are unchecked, as are films of Sb, Bi and compounds.", "properties": {"work of adhesion": {"bar": "missed, with an error in a change of 1.30 J/m² where at most 0.45 was allowed, on 4 independent changes where 8 were needed", "least_change_taken_as_resolved": "1.5 J/m²"}}}, "work_of_adhesion_J_per_m2": 1.33, "work_to_part_J_per_m2": 2.2, "work_to_part_before_sides_relax_J_per_m2": 2.56, "work_to_part_by_PET_MAD_J_per_m2": 2.02, "given_back_as_sides_relax_J_per_m2": {"film": 0.32, "ceramic": 0.03}, "contact_angle_degrees": 0, "metal_surface_energy_J_per_m2": 0.66, "ceramic_surface_energy_mean_of_both_faces_J_per_m2": 2.87, "first_layer_above_highest_ceramic_atom_angstrom": 1.83, "first_layer_to_nearest_ceramic_atom": {"Mg–Ti": {"least_angstrom": 2.88, "mean_angstrom": 2.93, "film_atoms": 12, "film_atoms_near_the_least": 12, "near_means_within_angstrom": 0.35}, "Mg–N": {"least_angstrom": 2.21, "mean_angstrom": 3.34, "film_atoms": 12, "film_atoms_near_the_least": 3, "near_means_within_angstrom": 0.35}}, "in_the_top_angstrom_of_a_cell_of_the_bare_face": "1 Ti", "area_angstrom2": 105.1, "film_principal_strains": [0.0459, -0.046], "angle_as_laid_between_film_shortest_in_plane_bond_and_face_shortest_repeat_degrees": 10.1, "k_mesh": [3, 2, 1], "crystals": ["Ti₂N is indexed in P42/mnm, with a = 4.925 Å, c = 3.019 Å, as DFT relaxed it. It started from the Crystallography Open Database's entry 1100031, which PET-MAD relaxed first."], "structure_relaxed_by_PET_MAD": {"cell_angstrom": [[-6.965, -6.037, 0.0], [6.965, -9.056, 0.0], [0.0, 0.0, 30.519]], "elements": ["Ti", "Ti", "Ti", "Ti", "Ti", "N", "N", "N", "N", "N", "Ti", "Ti", "Ti", "Ti", "Ti", "Ti", "Ti", "Ti", "Ti", "Ti", "N", "N", "N", "N", "N", "Ti", "Ti", "Ti", "Ti", "Ti", "Ti", "Ti", "Ti", "Ti", "Ti", "Ti", "Ti", "Ti", "Ti", "Ti", "Ti", "Ti", "Ti", "Ti", "Ti", "N", "N", "N", "N", "N", "N", "N", "N", "N", "N", "Ti", "Ti", "Ti", "Ti", "Ti", "Ti", "Ti", "Ti", "Ti", "Ti", "N", "N", "N", "N", "N", "Ti", "Ti", "Ti", "Ti", "Ti", "Ti", "Ti", "Ti", "Ti", "Ti", "N", "N", "N", "N", "N", "Ti", "Ti", "Ti", "Ti", "Ti", "Mg", "Mg", "Mg", "Mg", "Mg", "Mg", "Mg", "Mg", "Mg", "Mg", "Mg", "Mg", "Mg", "Mg", "Mg", "Mg", "Mg", "Mg", "Mg", "Mg", "Mg", "Mg", "Mg", "Mg", "Mg", "Mg", "Mg", "Mg", "Mg", "Mg", "Mg", "Mg", "Mg", "Mg", "Mg", "Mg", "Mg", "Mg", "Mg", "Mg", "Mg", "Mg", "Mg", "Mg", "Mg", "Mg", "Mg", "Mg"], "positions_angstrom": [[3.482, -6.04, 5.5], [-3.482, -9.058, 5.5], [-3.482, -6.04, 5.5], [-3.482, -3.021, 5.5], [3.482, -9.058, 5.5], [3.481, -4.53, 6.791], [-3.484, -7.548, 6.791], [-3.484, -4.53, 6.791], [3.481, -10.567, 6.791], [3.481, -7.548, 6.791], [1.375, -4.53, 6.793], [-5.59, -7.548, 6.793], [1.375, -13.586, 6.793], [1.375, -10.567, 6.793], [1.375, -7.548, 6.793], [-1.378, -10.567, 6.791], [-1.378, -7.548, 6.791], [-1.378, -4.53, 6.791], [-1.378, -1.511, 6.791], [5.587, -7.548, 6.791], [-0.001, -12.076, 6.722], [-0.001, -9.058, 6.722], [-0.001, -6.039, 6.722], [-0.001, -3.02, 6.722], [-0.001, -0.002, 6.722], [3.482, -6.038, 8.202], [-3.483, -9.057, 8.202], [-3.483, -6.038, 8.202], [-3.483, -3.02, 8.202], [3.482, -9.057, 8.202], [-0.001, -12.075, 8.864], [-0.001, -9.056, 8.864], [-0.001, -6.037, 8.864], [-0.001, -3.019, 8.864], [6.964, -9.056, 8.864], [-2.067, -10.565, 10.272], [-2.067, -7.546, 10.272], [-2.067, -4.528, 10.272], [4.898, -10.565, 10.272], [4.898, -7.546, 10.272], [2.067, -4.528, 10.272], [-4.898, -7.546, 10.272], [-4.898, -4.528, 10.272], [2.067, -10.565, 10.272], [2.067, -7.546, 10.272], [-0.0, -10.565, 10.272], [-0.0, -7.546, 10.272], [-0.0, -4.528, 10.272], [-0.0, -1.509, 10.272], [-0.0, -13.584, 10.272], [3.482, -6.037, 10.272], [-3.482, -9.056, 10.272], [-3.482, -6.037, 10.272], [-3.482, -3.019, 10.272], [3.482, -9.056, 10.272], [-0.006, -12.075, 11.688], [-0.001, -9.056, 11.694], [0.007, -6.036, 11.689], [0.006, -3.018, 11.662], [-0.005, 0.001, 11.662], [3.488, -6.039, 12.358], [-3.471, -9.063, 12.348], [-3.47, -6.042, 12.335], [-3.478, -3.016, 12.334], [3.484, -9.053, 12.346], [3.493, -4.53, 13.8], [-3.464, -7.547, 13.783], [-3.476, -4.528, 13.778], [3.474, -10.565, 13.785], [3.473, -7.549, 13.798], [1.388, -4.492, 13.781], [-5.569, -7.547, 13.752], [1.399, -13.637, 13.703], [1.389, -10.581, 13.712], [1.382, -7.519, 13.773], [-1.375, -10.599, 13.802], [-1.378, -7.539, 13.74], [-1.386, -4.471, 13.714], [-1.385, -1.497, 13.77], [5.583, -7.577, 13.798], [0.012, -12.119, 13.83], [0.004, -9.06, 13.824], [-0.001, -5.995, 13.828], [0.014, -2.989, 13.748], [0.003, -0.02, 13.741], [3.464, -6.039, 15.123], [-3.424, -9.052, 15.103], [-3.412, -6.035, 15.082], [-3.533, -3.021, 15.078], [3.397, -9.059, 15.1], [2.23, -7.324, 17.435], [2.732, -10.498, 17.564], [-1.171, -2.626, 16.74], [-0.351, -5.936, 16.091], [0.067, -9.072, 16.058], [0.476, -12.209, 16.121], [-3.57, -4.548, 17.611], [-2.588, -7.654, 17.504], [-2.091, -10.873, 17.343], [5.323, -8.222, 17.08], [-5.624, -6.766, 16.852], [1.827, -4.045, 17.214], [1.866, -5.522, 19.926], [2.458, -8.81, 20.04], [5.346, -10.078, 19.708], [-1.014, -4.334, 19.585], [-0.385, -7.565, 19.634], [0.144, -10.79, 19.548], [3.018, -12.066, 20.087], [-3.395, -6.276, 20.034], [-2.8, -9.509, 19.947], [4.758, -6.761, 19.845], [0.676, -14.027, 19.519], [1.246, -2.241, 19.74], [2.8, -7.041, 22.456], [3.381, -10.311, 22.456], [-0.682, -2.513, 22.456], [-0.102, -5.784, 22.456], [0.479, -9.054, 22.456], [1.059, -12.324, 22.456], [-3.004, -4.526, 22.456], [-2.423, -7.796, 22.456], [-1.843, -11.066, 22.456], [5.702, -8.299, 22.456], [-5.325, -6.538, 22.456], [2.22, -3.771, 22.456], [1.64, -5.532, 25.019], [2.22, -8.802, 25.019], [5.122, -10.06, 25.019], [-1.262, -4.274, 25.019], [-0.682, -7.544, 25.019], [-0.102, -10.814, 25.019], [2.8, -12.072, 25.019], [-3.584, -6.287, 25.019], [-3.004, -9.557, 25.019], [4.542, -6.79, 25.019], [0.479, -14.084, 25.019], [1.059, -2.262, 25.019]]}, "structure_relaxed_by_DFT": {"cell_angstrom": [[-6.965, -6.037, 0.0], [6.965, -9.056, 0.0], [0.0, 0.0, 30.519]], "elements": ["Ti", "Ti", "Ti", "Ti", "Ti", "N", "N", "N", "N", "N", "Ti", "Ti", "Ti", "Ti", "Ti", "Ti", "Ti", "Ti", "Ti", "Ti", "N", "N", "N", "N", "N", "Ti", "Ti", "Ti", "Ti", "Ti", "Ti", "Ti", "Ti", "Ti", "Ti", "Ti", "Ti", "Ti", "Ti", "Ti", "Ti", "Ti", "Ti", "Ti", "Ti", "N", "N", "N", "N", "N", "N", "N", "N", "N", "N", "Ti", "Ti", "Ti", "Ti", "Ti", "Ti", "Ti", "Ti", "Ti", "Ti", "N", "N", "N", "N", "N", "Ti", "Ti", "Ti", "Ti", "Ti", "Ti", "Ti", "Ti", "Ti", "Ti", "N", "N", "N", "N", "N", "Ti", "Ti", "Ti", "Ti", "Ti", "Mg", "Mg", "Mg", "Mg", "Mg", "Mg", "Mg", "Mg", "Mg", "Mg", "Mg", "Mg", "Mg", "Mg", "Mg", "Mg", "Mg", "Mg", "Mg", "Mg", "Mg", "Mg", "Mg", "Mg", "Mg", "Mg", "Mg", "Mg", "Mg", "Mg", "Mg", "Mg", "Mg", "Mg", "Mg", "Mg", "Mg", "Mg", "Mg", "Mg", "Mg", "Mg", "Mg", "Mg", "Mg", "Mg", "Mg", "Mg"], "positions_angstrom": [[3.482, -6.04, 5.5], [-3.482, -9.058, 5.5], [-3.482, -6.04, 5.5], [-3.482, -3.021, 5.5], [3.482, -9.058, 5.5], [3.481, -4.53, 6.791], [-3.484, -7.548, 6.791], [-3.484, -4.53, 6.791], [3.481, -10.567, 6.791], [3.481, -7.548, 6.791], [1.375, -4.53, 6.793], [-5.59, -7.548, 6.793], [1.375, -13.586, 6.793], [1.375, -10.567, 6.793], [1.375, -7.548, 6.793], [-1.378, -10.567, 6.791], [-1.378, -7.548, 6.791], [-1.378, -4.53, 6.791], [-1.378, -1.511, 6.791], [5.587, -7.548, 6.791], [-0.001, -12.076, 6.722], [-0.001, -9.058, 6.722], [-0.001, -6.039, 6.722], [-0.001, -3.02, 6.722], [-0.001, -0.002, 6.722], [3.482, -6.038, 8.202], [-3.483, -9.057, 8.202], [-3.483, -6.038, 8.202], [-3.483, -3.02, 8.202], [3.482, -9.057, 8.202], [-0.001, -12.075, 8.864], [-0.001, -9.056, 8.864], [-0.001, -6.037, 8.864], [-0.001, -3.019, 8.864], [6.964, -9.056, 8.864], [-2.067, -10.565, 10.272], [-2.067, -7.546, 10.272], [-2.067, -4.528, 10.272], [4.898, -10.565, 10.272], [4.898, -7.546, 10.272], [2.067, -4.528, 10.272], [-4.898, -7.546, 10.272], [-4.898, -4.528, 10.272], [2.067, -10.565, 10.272], [2.067, -7.546, 10.272], [0.0, -10.565, 10.272], [0.0, -7.546, 10.272], [0.0, -4.528, 10.272], [0.0, -1.509, 10.272], [0.0, -13.584, 10.272], [3.482, -6.037, 10.272], [-3.482, -9.056, 10.272], [-3.482, -6.037, 10.272], [-3.482, -3.019, 10.272], [3.482, -9.056, 10.272], [-0.013, -12.075, 11.686], [-0.006, -9.056, 11.684], [0.006, -6.036, 11.687], [0.006, -3.019, 11.663], [-0.009, 0.002, 11.66], [3.486, -6.035, 12.354], [-3.477, -9.063, 12.346], [-3.475, -6.038, 12.333], [-3.481, -3.015, 12.331], [3.484, -9.049, 12.341], [3.489, -4.529, 13.781], [-3.465, -7.543, 13.756], [-3.476, -4.524, 13.753], [3.473, -10.562, 13.757], [3.471, -7.547, 13.774], [1.382, -4.495, 13.783], [-5.576, -7.547, 13.748], [1.391, -13.631, 13.693], [1.382, -10.582, 13.688], [1.376, -7.528, 13.739], [-1.375, -10.59, 13.785], [-1.379, -7.539, 13.713], [-1.382, -4.476, 13.704], [-1.384, -1.494, 13.75], [5.582, -7.57, 13.789], [0.008, -12.114, 13.841], [0.0, -9.062, 13.808], [-0.004, -6.001, 13.831], [0.006, -2.987, 13.782], [-0.001, -0.017, 13.77], [3.45, -6.041, 15.102], [-3.424, -9.043, 15.085], [-3.41, -6.029, 15.067], [-3.532, -3.017, 15.063], [3.383, -9.062, 15.078], [2.253, -7.332, 17.437], [2.767, -10.502, 17.552], [-1.116, -2.705, 16.662], [-0.322, -5.941, 16.05], [0.091, -9.069, 16.018], [0.5, -12.211, 16.096], [-3.591, -4.533, 17.589], [-2.585, -7.633, 17.479], [-2.077, -10.858, 17.293], [5.318, -8.24, 17.041], [-5.604, -6.749, 16.828], [1.852, -4.047, 17.199], [1.823, -5.539, 19.927], [2.436, -8.829, 20.025], [5.293, -10.085, 19.704], [-1.066, -4.364, 19.582], [-0.419, -7.584, 19.634], [0.114, -10.796, 19.541], [2.99, -12.08, 20.068], [-3.463, -6.284, 19.996], [-2.866, -9.51, 19.901], [4.697, -6.755, 19.813], [0.629, -14.031, 19.503], [1.181, -2.26, 19.727], [2.816, -7.034, 22.428], [3.396, -10.304, 22.428], [-0.666, -2.506, 22.428], [-0.086, -5.776, 22.428], [0.494, -9.046, 22.428], [1.075, -12.316, 22.428], [-2.988, -4.518, 22.428], [-2.408, -7.788, 22.428], [-1.827, -11.058, 22.428], [5.718, -8.291, 22.428], [-5.31, -6.531, 22.428], [2.236, -3.764, 22.428], [1.655, -5.524, 24.99], [2.236, -8.794, 24.99], [5.138, -10.052, 24.99], [-1.247, -4.267, 24.99], [-0.666, -7.537, 24.99], [-0.086, -10.807, 24.99], [2.816, -12.065, 24.99], [-3.568, -6.279, 24.99], [-2.988, -9.549, 24.99], [4.557, -6.782, 24.99], [0.494, -14.077, 24.99], [1.075, -2.254, 24.99]]}, "work_of_adhesion_is_capped": "The calculated work to part is larger than the metal's own work of cohesion, so the work of adhesion is the latter. The work to part is the interface's, and a margin of under about 0.1 J/m² doesn't settle which would break first.", "notes_on_the_results": {"warnings": ["In every placing that PET-MAD tried, some atom left its layer, so this interface is not abrupt."]}, "run_times": ["search of a film's placings with PET-MAD (138 atoms): 80 s on 16 vCPUs (AMD EPYC).", "r²SCAN+rVV10 relaxation of a slab, 5 runs (48 to 138 atoms): 37 to 706 s each on 16 vCPUs (AMD EPYC, Intel Xeon)."]}